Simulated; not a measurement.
{"step": "NiI* → Ni* + I*", "face": "Ni(111)", "about": "Part of a network of reactions for the thermal atomic layer deposition of Ni on itself. The slab was cut from the crystal at rev-vdW-DF2's lattice (a = 3.497 Å), and is 6.1 Å thick, with its lowest 50% of atoms held. It's a magnet in rev-vdW-DF2, with up to 0.7 μB on an atom, and the learned potentials that proposed its structures take no spin. In rev-vdW-DF2's tests of this slab with Cl, CO and an adatom, a finer k-mesh than the energies' moved an energy of adsorption by up to 0.01 eV (0.8%), a wider cell (where the site was the same) by 0.007 eV (0.4%), and more held layers by 0.01 eV (0.6%), where the percentages are of those energies' mean size. r²SCAN+rVV10 makes the clean slab a stronger magnet than rev-vdW-DF2 does (0.81 μB an atom against 0.65), and can stand apart on it: counted from CH₄ and H₂, it puts a C atom 0.48 eV higher, against at most 0.13 on the pure metals without spin.", "method": "Plane-wave PAW DFT in our DFT code. rev-vdW-DF2 made the structures and vibrations, from starts that learned potentials proposed, and r²SCAN+rVV10, optB88-vdW and RPBE are single points on those structures. optB88-vdW is close kin to rev-vdW-DF2, so their agreement shows little, and RPBE has no dispersion, so it binds large fragments too weakly. A star marks what is adsorbed. Each fragment is alone in its cell on a clean face, where a film that grows is crowded and rough. Energies are electronic, with no zero-point energy unless they say so. The slab is Ni64, with its lowest 32 atoms held, in a cell of 0.85 nm² by 22.5 Å, with a dipole correction. Its k-mesh is 2×2 shifted for structures and 3×3 shifted for energies, which are extrapolated from a Gaussian smearing of 0.2 eV. Each energy had a search for lower electronic states. rev-vdW-DF2's also tested for a magnet, and the other methods have spin only where it found one. Wavenumbers are with the slab held still, so by the reduced mass the stretch of a bond to one of its atoms is too low, by up to about half where that atom is much the lighter. Reactants and products are each at their lowest found, and apart, from runs that aren't among those timed here. Atoms count as bonded within 1.22 times the sum of their covalent radii plus 0.1 Å, and hollows of different stacking aren't told apart.", "search": "The learned potential PET-MAD began 18 scans and 40 guesses with the bonds half made, and refined the lowest, which it also tried at 24 other places. Another learned potential climbed from 32 copies of the lowest tops. DFT tried 2 of the lowest paths, and a lower one may exist. Moves between sites and conformers are taken to be faster than the step. One calculator jumped between all these structures, which is the likely cause of any warning on its trajectory's energy.", "known_errors": ["Against 15 barriers of small molecules on Ru, Rh, Ir and NiAl, derived from measurements (three are those of functionals that match molecular beams, one of them RPBE), the mean absolute error was 0.41 eV (46% of the mean size) in rev-vdW-DF2, 0.50 (55%) in r²SCAN+rVV10, 0.35 (39%) in optB88-vdW and 0.16 (18%) in RPBE. On average rev-vdW-DF2 put the 7 from the gas 0.56 eV (77%) too low, the 5 splittings on the surface 0.29 eV (31%) too low and the 3 recombinations 0.28 eV (22%) too high. In rev-vdW-DF2, 29 differences between them of over 0.2 eV (0.87 on average) were 58% off, and 86% had the right sign. So rev-vdW-DF2 missed our pass mark (0.2 eV and 25%, with differences under 50% off and 85% right in sign). RPBE met it. Trends between faces are barely tested. No measured case had a halogen, a precursor or a large ligand, or was on Mo or a silicide.", "In all 26 whole reactions that were checked against tabulated enthalpies (of metal halides, carbonyls and RuO₄), all four methods put the way from the gaseous precursor to the film too far uphill, by a mean 1.6 to 1.9 eV a molecule (47% to 57% of the mean size). Their spread doesn't show this error, and how it's shared among the steps is unknown.", "A random 162 steps were searched again on PET-MAD alone, about three times as hard and from another seed. In rev-vdW-DF2 its top was over 0.1 eV lower (about 14% of a typical barrier) in 24, and that much higher in 11. Only 10 of the lower ones were converged saddles that lead to the products, and those were at most 0.5 eV lower.", "As a test of the program alone, VASP made r²SCAN+rVV10 single points on the same structures for 1099 steps of smaller fragments without spin. Its barriers differed from our DFT code's by a mean 0.004 eV (0.6% of their mean size), and by at most 0.03."], "outcome": "The top is a saddle that was converged on DFT's forces, with a negative curvature along its mode. DFT relaxations from its two sides gave the structures before and after it. Those could stop at 0.05 eV/Å, so either may be a shelf and no true minimum.", "top_above_the_reactants_eV": {"rev-vdW-DF2": 0.14, "r²SCAN+rVV10": 0.13, "optB88-vdW": 0.14, "RPBE": 0.16, "range": "0.03 eV, 21% of their mean size (0.01 eV without RPBE)"}, "reaction_energy_eV": {"rev-vdW-DF2": 0.05, "r²SCAN+rVV10": 0.02, "optB88-vdW": 0.05, "RPBE": 0.05, "range": "0.03 eV, of values near zero (0.03 eV without RPBE)", "signs": "too near zero to tell"}, "rates": {"about": "By transition-state theory, at kT/h over the highest in free energy of the top and the two sides, with no tunnelling, diffusion or count of equivalent paths. Where two fragments meet, a constant is per site, and is to be multiplied by both coverages. The adsorbate's atoms vibrate harmonically on a rigid slab, with imaginary modes and those under 50 cm⁻¹ raised to that, which understates the entropy of what is loosely bound.", "°C": [200, 300, 400], "forward": {"rev-vdW-DF2_zero_point_change_to_the_top_eV": -0.01, "rev-vdW-DF2_prefactor_over_the_top_at_300_°C_per_s": "2.1e+12", "log10_rate_constant_per_s": {"rev-vdW-DF2": [10.9, 11.1, 11.3], "r²SCAN+rVV10": [11.0, 11.2, 11.4], "optB88-vdW": [10.9, 11.1, 11.3], "RPBE": [10.7, 11.0, 11.2], "range": [0.3, 0.2, 0.2], "range_without_RPBE": [0.1, 0.1, 0.1]}}, "backward": {"rev-vdW-DF2_zero_point_change_to_the_top_eV": -0.01, "rev-vdW-DF2_prefactor_over_the_top_at_300_°C_per_s": "2.8e+12", "log10_rate_constant_per_s": {"rev-vdW-DF2": [11.5, 11.7, 11.8], "r²SCAN+rVV10": [11.3, 11.5, 11.7], "optB88-vdW": [11.5, 11.7, 11.8], "RPBE": [11.3, 11.5, 11.7], "range": [0.2, 0.2, 0.1], "range_without_RPBE": [0.2, 0.2, 0.1]}}}, "in_rev-vdW-DF2": {"apart": {"NiI*": "Ni to 3 Ni; I to 3 Ni", "Ni*": "Ni to 3 Ni", "I*": "I to 3 Ni"}, "along_the_path": {"before": {"eV_against_the_top_on_the_structures_mesh": -0.1, "parting_Ni1–I2_Å": 2.54, "bonded": "Ni to 4 Ni; I to 2 Ni"}, "top": {"eV_against_the_top_on_the_structures_mesh": 0.0, "parting_Ni1–I2_Å": 3.19, "bonded": "Ni to 3 Ni; I to 3 Ni"}, "after": {"eV_against_the_top_on_the_structures_mesh": -0.04, "parting_Ni1–I2_Å": 3.87, "bonded": "Ni to 3 Ni; I to 3 Ni"}}, "at_the_top": {"bonds_to_the_slab_Å": {"Ni1–Ni(s)": [2.23, 2.26, 2.46], "I2–Ni(s)": [2.55, 2.57, 2.7]}, "bader_charge_e": -0.08, "bader_charges_e": {"Ni1": 0.11, "I2": -0.19}, "work_function_eV": {"clean": 5.33, "with_it": 4.72}, "d_band_centre_of_the_bonded_atoms_when_clean_eV": -1.46, "moment_of_the_cell_μB": {"clean": 41.45, "with_it": 41.97}, "largest_move_of_a_slab_atom_Å": 0.1, "wavenumbers_cm-1": "43i 41 59 114 130 219", "structure_Å": "Ni1 0.00 0.00 1.75; I2 -3.13 0.46 2.20; Ni(s) 0.44 1.33 -0.03; Ni(s) 1.60 -0.86 0.09; Ni(s) -0.87 -0.95 -0.07; Ni(s) -4.56 1.28 0.06; Ni(s) -3.33 -0.93 0.04; Ni(s) -2.00 1.28 0.06"}}, "run_times": ["a search for a fragment's poses with the learned potential PET-MAD (66 atoms): 143 s on 16 vCPUs (AMD EPYC).", "a search for a step's saddles with the learned potential PET-MAD (66 atoms): 353 s on 16 vCPUs (AMD EPYC).", "rev-vdW-DF2 search for a saddle and its ends in our DFT code, with the learned potential PET-MAD choosing the steps (66 atoms): 564 s on 16 vCPUs (AMD EPYC).", "rev-vdW-DF2 relaxation of a slab in our DFT code (64 atoms): 78 s on 16 vCPUs (AMD EPYC).", "rev-vdW-DF2 single point on a slab in our DFT code, with a search for lower electronic states, 3 runs (64 to 66 atoms): 145 to 192 s each on 16 vCPUs (AMD EPYC, Intel Xeon).", "r²SCAN+rVV10 single point on a slab in our DFT code, with a search for lower electronic states, 2 runs (64 to 66 atoms): 550 to 827 s each on 16 vCPUs (Intel Xeon).", "optB88-vdW single point on a slab in our DFT code, with a search for lower electronic states, 2 runs (64 to 66 atoms): 140 to 158 s each on 16 vCPUs (AMD EPYC).", "RPBE single point on a slab in our DFT code, with a search for lower electronic states, 2 runs (64 to 66 atoms): 302 to 316 s each on 16 vCPUs (Intel Xeon).", "searches for saddles and their ends with a learned potential, and not DFT (66 atoms): 8 s on one shared H100.", "rev-vdW-DF2 force constants of an adsorbate by finite differences in our DFT code (66 atoms): 511 s on 16 vCPUs (Intel Xeon)."]}